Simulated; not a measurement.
{"formula": "CoRu3As8", "space_group": "P2/m", "property": "orbital make-up of the electronic states", "method": {"name": "r²SCAN, with Löwdin's projections of the states", "program": "our DFT code", "known_error": "In our tests on 61 crystals, our DFT code and VASP agreed within 0.05 eV on a centre and 1 point on a share nine times in ten, but another choice of orbitals often changes a share by 10 to 60% of itself, and typically moves a centre by 0.1 eV, or by 0.3 for an early metal's d and 0.7 for a metal's p."}, "notes": ["Our DFT code projects the states on free atoms' orbitals, made orthogonal by Löwdin's method, and our own script averages over energy, so counts and shares are approximate.", "A shell's centre is the mean energy of the middle 80% of its filled states, over all its element's atoms, and its marks are the means around their 10% and 90% points. Its count includes its share of the bonds, so a formally empty shell has one too.", "Energies are from the Fermi level, and states are counted down to −12 eV, or −17 for As 4s and As 4p. A shell may have gaps between its marks, so its centre is a mean and needn't be a level. Weight in a distant band can pull a mark far out, and the centre too.", "Densities of states are of both spins, and are converged to about 5%, except beside narrow peaks and in dips. Those at the Fermi level are averaged over about 0.1 eV, so beside a steep edge they take in its tail.", "The rest of the states lies in shells that aren't named, such as most elements' outer s, or in no orbital, as between the atoms. Most metals' empty p shells aren't projected on, so their neighbours' counts and shares take in part of that weight.", "The remaining notes are on the crystal's structure and ground state.", "r²SCAN puts the magnetic metals Cr, Fe and Co too low in energy beside many of their compounds, so one that has been made can seem unstable, most of all where that element is among its competing phases."], "structure": {"cell": {"a": 5.358, "b": 3.014, "c": 12.252, "beta": 89.99}, "sites": [["Co", "1a", 0, 0, 0], ["Ru", "1c", 0, 0, 0.5], ["Ru", "2n", 0.4971, 0.5, 0.2458], ["As", "2m", 0.1695, 0, 0.3143], ["As", "2m", 0.1705, 0, 0.8226], ["As", "2n", 0.3138, 0.5, 0.0622], ["As", "2n", 0.3297, 0.5, 0.5681]], "relaxed_in": "r²SCAN", "starting_structure": "a calculated one, made by putting other elements into a structure from the Materials Project or the Crystallography Open Database and relaxing it with the learned potential PET-OMat"}, "values": {"filled_shells": {"Co 3d": {"electrons_per_atom": 7.9, "centre_eV": -2.0, "lower_mark_eV": -4.0, "upper_mark_eV": -0.7}, "Ru 4d": {"electrons_per_atom": 7.3, "centre_eV": -2.86, "lower_mark_eV": -5.6, "upper_mark_eV": -1.2}, "As 4s": {"electrons_per_atom": 1.6, "centre_eV": -11.37, "lower_mark_eV": -13.6, "upper_mark_eV": -6.5}, "As 4p": {"electrons_per_atom": 3.3, "centre_eV": -3.9, "lower_mark_eV": -7.8, "upper_mark_eV": -1.3}}, "states_at_the_fermi_level_per_eV_per_atom": 0.093, "mean_states_per_eV_per_atom_in_ranges_from_the_fermi_level": {"−1.5 to 0 eV": 0.57, "−0.3 to 0 eV": 0.17, "0 to 0.3 eV": 0.091, "0 to 1.5 eV": 0.34}, "shares_at_the_fermi_level_percent": {"Co 3d": 38, "As 4p": 36, "Ru 4d": 20, "As 4s": 4, "the rest": 2}, "states_at_the_fermi_level_per_eV_per_atom_of_its_element": {"Co 3d": 0.43, "Ru 4d": 0.074, "As 4s": 0.006, "As 4p": 0.05}}, "ground_state": {"method": "r²SCAN", "program": "our DFT code", "energy_above_hull_meV_per_atom": 14, "magnetic_order": "none"}, "notes_on_the_results": {"notes": ["Within 1.5 eV of the Fermi level the density of states, per eV and atom and averaged over about 0.1 eV, is highest (1.25) at −1.10 eV. Within 1.5 eV of the Fermi level it is lowest (0.017) at −0.55 eV."]}, "run_times": {"this_property": ["Our DFT code, r²SCAN single point with density of states (12 atoms, 252 k-points, 1,584-point k-mesh for the density of states): 52 s on 16 vCPUs (AMD EPYC)."]}}